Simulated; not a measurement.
{"formula": "CaRuZn", "space_group": "Imma", "property": "relaxed structure and formation energy", "method": {"name": "r²SCAN", "program": "dft", "known_error": "On alloys and other crystals with few anions or none in our tests, it missed measured formation enthalpies by 0.05 eV per atom and volumes by 1.5% on average. Its competing phases and elements may have used one too. Put on one zero, their energies agreed within 0.13 meV per atom in nine of ten, but about one magnetic run in fifty ended in another state."}, "notes": ["A learned potential took the relaxation's first steps, and DFT finished it. No distortion of lower symmetry was looked for, except any that an order of spins or orbitals brings, so the crystal may be unstable against one.", "The hull is built from a list of measured and predicted phases of these elements, in the same method. Most of those were relaxed by a learned potential and then loosely by DFT, which in a few left the potential's cell as it was.", "In our tests the cohesive energies of 22 transition metals missed by 0.4 eV per atom on average, and a compound carries its elements' errors in proportion.", "The states at the Fermi level are averaged over about 0.1 eV.", "The formation energy is relative to fcc Ca, hcp Ru and hcp Zn.", "Our list of phases has no other structure of this formula, so none was compared."], "values": {"formation_energy_eV_per_atom": -0.189, "energy_above_hull_meV_per_atom": 0, "cohesive_energy_eV_per_atom": 3.47, "band_gap_eV": 0.0, "states_at_fermi_level_per_eV_per_atom": 0.53, "unenhanced_sommerfeld_coefficient_mJ_per_K2_per_mol_of_atoms": 1.24, "density_g_per_cm3": 6.36, "volume_Å3_per_atom": 17.98, "magnetic_order": "none", "dimensions_of_bonding": 3, "is_polar": false, "nearest_neighbours_Å": {"Ru–Ru": 2.58, "Ru–Zn": 2.68, "Ca–Zn": 3.05}, "neighbours": {"Ca": "6 Zn (4 at 3.05 and 2 at 3.24 Å), 6 Ru (2 at 3.10 and 4 at 3.18 Å) and 4 Ca (2 at 3.26 and 2 at 3.29 Å)", "Ru": "2 Ru at 2.58 Å, 4 Zn at 2.68 Å and 6 Ca (2 at 3.10 and 4 at 3.18 Å) [icosahedron]", "Zn": "4 Ru at 2.68 Å, 2 Zn at 2.73 Å and 6 Ca (4 at 3.05 and 2 at 3.24 Å) [icosahedron]"}, "lowest_mixture_of_other_formulas": [{"formula": "Ca2RuZn3", "space_group": "R-3m", "share_of_atoms": 0.5, "formation_energy_eV_per_atom": -0.261, "structure_is_from": "Alexandria"}, {"formula": "Ca2Ru2Zn", "space_group": "Immm", "share_of_atoms": 0.417, "formation_energy_eV_per_atom": -0.104, "structure_is_by_analogy": true}, {"formula": "Ru", "share_of_atoms": 0.083}], "energy_above_that_mixture_meV_per_atom": -16}, "structure": {"cell": {"a": 5.154, "b": 5.453, "c": 7.675}, "sites": [["Ca", "4e", 0, 0.25, 0.617], ["Ru", "4c", 0.25, 0.25, 0.25], ["Zn", "4a", 0, 0, 0]], "relaxed_in": "r²SCAN", "before_relaxation": {"source": "a calculated one from the Alexandria database", "space_group": "Imma", "cell": {"a": 5.239, "b": 5.506, "c": 7.684}, "sites": [["Ca", "4e", 0, 0.25, 0.6168], ["Ru", "4c", 0.25, 0.25, 0.25], ["Zn", "4a", 0, 0, 0]]}}, "notes_on_the_results": {"notes": ["The relaxed crystal is itself among the listed phases, one from Alexandria.", "No lower state came from starting with parallel or opposed spins."]}, "run_times": {"relaxation_and_ground_state": ["The learned potential PET-MAD, first guess at the structure, which DFT may not use (6 atoms): 9 s on 4 vCPUs (Intel Xeon).", "r²SCAN single point, 11 runs: from 9 s (6 atoms, 108 k-points, spin-polarised) to 19 s (12 atoms, 150 k-points, spin-polarised, light settings) on 4 vCPUs (AMD EPYC), summing to 2.4 min.", "r²SCAN single point, 2 runs (12 atoms, 192 k-points, spin-polarised, light settings): 15 to 16 s each on 16 vCPUs (AMD EPYC).", "r²SCAN relaxation (6 atoms, 7×7×7 k-mesh, 5 steps): 17 s on 4 vCPUs (AMD EPYC).", "r²SCAN relaxation (6 atoms, 10×10×10 k-mesh, 4 steps): 13 s on 16 vCPUs (AMD EPYC).", "r²SCAN single point with band energies (6 atoms, 432 k-points, bands at 322 k-points): 19 s on 16 vCPUs (AMD EPYC).", "Together these used 28 vCPU-minutes."]}}